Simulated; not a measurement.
{"formula": "Li4CaYb2As2P2", "space_group": "Immm", "property": "plasma frequency and Fermi velocity", "method": {"name": "r²SCAN", "program": "The DFT code and BoltzTraP2 26.3.1", "known_error": "In our tests on 28 metals, its plasma frequencies missed the measured ones by 13% in the median and were mostly too high, most of all in the magnets Fe and FeSn, at 1.7 and 2.6 times the measured."}, "notes": ["BoltzTraP2 interpolated the bands from 9430 irreducible k-points. The sums over the Fermi surface are at 300 K, without spin–orbit coupling. The plasma frequency is Drude's, unscreened. All electrons are taken to have one mean free path λ, which isn't calculated. Correlations that make electrons heavier are left out.", "These are the figures of the magnetic order that is given, and can change much with that order.", "The remaining notes are on the crystal's structure and ground state.", "r²SCAN binds trivalent Yb too weakly, by about 0.6 eV for each Yb atom beyond its usual error, and divalent YbCl₂ by 0.4, in our tests against measurement.", "r²SCAN puts ytterbium's filled 4f states too high, which often closes a gap."], "caution": "Some of these results are doubtful; see the notes after them.", "structure": {"cell": {"a": 4.185, "b": 6.849, "c": 13.921}, "sites": [["Li", "8l", 0, 0.3067, 0.3271], ["Ca", "2a", 0, 0, 0], ["Yb", "4j", 0.5, 0, 0.3765], ["As", "4i", 0, 0, 0.2164], ["P", "4h", 0, 0.1772, 0.5]], "relaxed_in": "r²SCAN", "starting_structure": "a calculated one from the Open Quantum Materials Database"}, "values": {"plasma_frequency_eV": 0.97, "rms_fermi_velocity_1e5_m_per_s": 1.1, "resistivity_times_mean_free_path_1e-16_ohm_m2": 101, "lowest_plasma_frequency_eV": 0.17, "highest_plasma_frequency_eV": 1.54, "resistivity_times_mean_free_path_along_best_axis_1e-16_ohm_m2": 53.2, "resistivity_times_mean_free_path_along_worst_axis_1e-16_ohm_m2": null}, "ground_state": {"method": "r²SCAN", "program": "dft", "energy_above_hull_meV_per_atom": 46, "magnetic_order": "antiferromagnetic", "kind_of_order_is_decided_in_this_method": false}, "notes_on_the_results": {"notes": ["The plasma frequency is 1.54 eV along b, 0.63 along a and 0.17 along c, with a root mean square of 0.97. On their own k-mesh, these sums have 0.53 states per eV and atom at the Fermi level.", "The resistivity times λ is 53.2 × 10⁻¹⁶ Ω m² along b, 102 along a and 1100 along c, with a harmonic mean of 101. A product of over 999 isn't given as a value, since it is only rough, and the k-mesh's noise can make it far too low.", "A plasma frequency under 0.2 eV may be mostly the k-mesh's noise.", "r²SCAN puts ytterbium's filled 4f states too high, so the real crystal may be a semiconductor, with no Fermi surface.", "The remaining notes are on the crystal's structure and ground state.", "The magnetic order is undecided, since the lowest states are too close to rank with confidence. DFT often gives a metal weak moments that the real one lacks, so this one's may not be real.", "Spin–orbit coupling takes the ground state's density of states at the Fermi level from 0.54 to 1.24 per eV per atom. So large a change may come from a sharp peak, and is then unreliable.", "Spin–orbit coupling takes the ground state's largest spin moment from 0.21 to 0.13 μB.", "Its moment on Yb probably comes from its 4f states lying too high, since divalent Yb has none."]}, "run_times": {"this_property": ["r²SCAN single point with band energies, 43 runs (22 atoms, 240 k-points, spin-polarised): from 79 s (bands at 62 k-points) to 13 min (bands at 320 k-points) on 16 vCPUs (Intel Xeon), summing to 2.2 h.", "BoltzTraP2, band interpolation and Boltzmann transport, 4 runs (22 atoms, 34 bands): from 6 s (62 irreducible k-points) to 12 s (1,180 irreducible k-points) on 4 vCPUs (AMD EPYC), summing to 31 s.", "BoltzTraP2, band interpolation and Boltzmann transport, 2 runs (22 atoms, 34 bands): 36 s (3,335 irreducible k-points) and 4.9 min (9,430 irreducible k-points) on 32 vCPUs (AMD EPYC).", "Together these used 38 vCPU-hours."]}}